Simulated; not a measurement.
{"series": "Wet etching by HF, with 6 further water molecules: Si(GeH₃)–GeH₃, with H or OH on the centre", "what_changes": "the number of OH groups on the centre", "about": "These values are gathered from the members' own records, and the series may have further members that aren't given here. A pair of members is compared in the methods that have both. The methods disagree on it if two put it in opposite orders, each by more than any stated margin, and it's otherwise too close to tell if one is within that margin. Signs are counted likewise. A percentage is null where the mean size is within the margin. Agreement between methods doesn't show that they're right.", "quantities": [{"quantity": "the free-energy barrier at 25 °C, in kJ/mol, as the largest rise from the separate reactants, their complex or an intermediate", "methods_and_checks": ["Each cluster is a free molecule, whose name gives the bond that breaks after a dash, or as atoms 1 and 2 of its SMILES, and one step's rate isn't a film's etch rate. The functionals' values are def2-TZVPD single points by PySCF 2.15.1, in SMD water unless another continuum is named, on B3LYP-D4's structures, which a learned potential proposed, and with B3LYP-D4's vibrations. Any CCSD(T) is Psi4 1.11's DLPNO, with MP2's correction to the basis limit and ωB97M-V's solvation. The separate reactants are the cluster alone, and the etchant with its waters, each at 1 mol/L but for water, which is pure. Every method's barrier is along the path whose top is the lowest found by ωB97M-V, though it may start from a minimum beside that path, and every method's highest free energy is on that same path, which needn't be the lowest by the other methods. These calculations missed their check against measurements. ωB97M-V's barriers are 13 kJ/mol (17%) off on average for molecules in water, and order 49 of 53 clearly different pairs rightly, but its differences are about as far off as the measured ones are large. Against films' etch rates it's 27 kJ/mol (30%) off for Si, Ge and their compounds, and 44 (54%) too low for metals' oxides. It orders only 24 of 35 clear pairs of films rightly, and wrongly makes nitride faster than silica in dilute HF, and Ge slower than Si in H₂O₂."], "members": [{"member": "SiH₂(GeH₃)–GeH₃", "note": "Associative. Its record lists a doubt.", "ωB97M-V": 87.2, "PBE0-D3(BJ)": 98.3, "r²SCAN-D4": 90.8, "LC-ωPBE-D3(BJ)": 110.6, "ωB97M-V in C-PCM": 103.1}, {"member": "Si(GeH₃)(OH)₂–GeH₃", "note": "Associative.", "ωB97M-V": 54.5, "PBE0-D3(BJ)": 57.6, "r²SCAN-D4": 48.5, "LC-ωPBE-D3(BJ)": 67.4, "ωB97M-V in C-PCM": 63.3}], "agreement": {"margin": 4.0, "all methods": {"on_each_member's_sign": {"agree": 2, "disagree": 0}, "on_each_pair's_order": {"agree": 1, "disagree": 0}}, "PBE0-D3(BJ) against ωB97M-V": {"on_each_member's_sign": {"agree": 2, "disagree": 0}, "on_each_pair's_order": {"agree": 1, "disagree": 0}, "mean_difference": 7.1, "mean_absolute_difference_as_percent_of_the_mean_size": 10.0, "mean_absolute_difference_in_changes_between_members_as_percent_of_their_mean_size": 24.5}, "r²SCAN-D4 against ωB97M-V": {"on_each_member's_sign": {"agree": 2, "disagree": 0}, "on_each_pair's_order": {"agree": 1, "disagree": 0}, "mean_difference": -1.2, "mean_absolute_difference_as_percent_of_the_mean_size": 6.8, "mean_absolute_difference_in_changes_between_members_as_percent_of_their_mean_size": 29.4}, "LC-ωPBE-D3(BJ) against ωB97M-V": {"on_each_member's_sign": {"agree": 2, "disagree": 0}, "on_each_pair's_order": {"agree": 1, "disagree": 0}, "mean_difference": 18.1, "mean_absolute_difference_as_percent_of_the_mean_size": 25.6, "mean_absolute_difference_in_changes_between_members_as_percent_of_their_mean_size": 32.1}, "ωB97M-V in C-PCM against ωB97M-V": {"on_each_member's_sign": {"agree": 2, "disagree": 0}, "on_each_pair's_order": {"agree": 1, "disagree": 0}, "mean_difference": 12.3, "mean_absolute_difference_as_percent_of_the_mean_size": 17.4, "mean_absolute_difference_in_changes_between_members_as_percent_of_their_mean_size": 21.7}}}, {"quantity": "the path's highest free energy above the separate reactants at 25 °C, in kJ/mol", "methods_and_checks": ["Each cluster is a free molecule, whose name gives the bond that breaks after a dash, or as atoms 1 and 2 of its SMILES, and one step's rate isn't a film's etch rate. The functionals' values are def2-TZVPD single points by PySCF 2.15.1, in SMD water unless another continuum is named, on B3LYP-D4's structures, which a learned potential proposed, and with B3LYP-D4's vibrations. Any CCSD(T) is Psi4 1.11's DLPNO, with MP2's correction to the basis limit and ωB97M-V's solvation. The separate reactants are the cluster alone, and the etchant with its waters, each at 1 mol/L but for water, which is pure. Every method's barrier is along the path whose top is the lowest found by ωB97M-V, though it may start from a minimum beside that path, and every method's highest free energy is on that same path, which needn't be the lowest by the other methods. These calculations missed their check against measurements. ωB97M-V's barriers are 13 kJ/mol (17%) off on average for molecules in water, and order 49 of 53 clearly different pairs rightly, but its differences are about as far off as the measured ones are large. Against films' etch rates it's 27 kJ/mol (30%) off for Si, Ge and their compounds, and 44 (54%) too low for metals' oxides. It orders only 24 of 35 clear pairs of films rightly, and wrongly makes nitride faster than silica in dilute HF, and Ge slower than Si in H₂O₂."], "members": [{"member": "SiH₂(GeH₃)–GeH₃", "ωB97M-V": 87.2, "PBE0-D3(BJ)": 98.3, "r²SCAN-D4": 90.8, "LC-ωPBE-D3(BJ)": 110.6, "ωB97M-V in C-PCM": 103.1}, {"member": "Si(GeH₃)(OH)₂–GeH₃", "ωB97M-V": 54.5, "PBE0-D3(BJ)": 57.6, "r²SCAN-D4": 48.5, "LC-ωPBE-D3(BJ)": 67.4, "ωB97M-V in C-PCM": 63.3}], "agreement": {"margin": 4.0, "all methods": {"on_each_member's_sign": {"agree": 2, "disagree": 0}, "on_each_pair's_order": {"agree": 1, "disagree": 0}}, "PBE0-D3(BJ) against ωB97M-V": {"on_each_member's_sign": {"agree": 2, "disagree": 0}, "on_each_pair's_order": {"agree": 1, "disagree": 0}, "mean_difference": 7.1, "mean_absolute_difference_as_percent_of_the_mean_size": 10.0, "mean_absolute_difference_in_changes_between_members_as_percent_of_their_mean_size": 24.5}, "r²SCAN-D4 against ωB97M-V": {"on_each_member's_sign": {"agree": 2, "disagree": 0}, "on_each_pair's_order": {"agree": 1, "disagree": 0}, "mean_difference": -1.2, "mean_absolute_difference_as_percent_of_the_mean_size": 6.8, "mean_absolute_difference_in_changes_between_members_as_percent_of_their_mean_size": 29.4}, "LC-ωPBE-D3(BJ) against ωB97M-V": {"on_each_member's_sign": {"agree": 2, "disagree": 0}, "on_each_pair's_order": {"agree": 1, "disagree": 0}, "mean_difference": 18.1, "mean_absolute_difference_as_percent_of_the_mean_size": 25.6, "mean_absolute_difference_in_changes_between_members_as_percent_of_their_mean_size": 32.1}, "ωB97M-V in C-PCM against ωB97M-V": {"on_each_member's_sign": {"agree": 2, "disagree": 0}, "on_each_pair's_order": {"agree": 1, "disagree": 0}, "mean_difference": 12.3, "mean_absolute_difference_as_percent_of_the_mean_size": 17.4, "mean_absolute_difference_in_changes_between_members_as_percent_of_their_mean_size": 21.7}}}, {"quantity": "the free energy of the whole reaction with the neutral reagent, between separate molecules with no explicit water at 25 °C, in kJ/mol", "methods_and_checks": ["Each cluster is a free molecule, whose name gives the bond that breaks after a dash, or as atoms 1 and 2 of its SMILES, and one step's rate isn't a film's etch rate. The functionals' values are def2-TZVPD single points by PySCF 2.15.1, in SMD water unless another continuum is named, on B3LYP-D4's structures, which a learned potential proposed, and with B3LYP-D4's vibrations. Any CCSD(T) is Psi4 1.11's DLPNO, with MP2's correction to the basis limit and ωB97M-V's solvation. The separate reactants are the cluster alone, and the etchant with its waters, each at 1 mol/L but for water, which is pure.", "Against eight measured equilibria, ωB97M-V's net reactions are 28 kJ/mol (109%) too favourable for the four in which HF replaces a borate's OH, and 6 (47%) off on average for the rest.", "Against the NBS tables (Wagman et al., J. Phys. Chem. Ref. Data 11, Suppl. 2, 1982), ωB97M-V in SMD hydrates a lone HF 14 kJ/mol (43%) too weakly, and a water 4 kJ/mol (16%) too strongly, which by itself makes the side with HF too high."], "members": [{"member": "SiH₂(GeH₃)–GeH₃", "ωB97M-V": -91.7, "PBE0-D3(BJ)": -72.5, "r²SCAN-D4": -87.4, "LC-ωPBE-D3(BJ)": -81.4, "CCSD(T)": -86.2, "ωB97M-V in C-PCM": -91.9}, {"member": "Si(GeH₃)(OH)₂–GeH₃", "ωB97M-V": -146.1, "PBE0-D3(BJ)": -128.3, "r²SCAN-D4": -145.7, "LC-ωPBE-D3(BJ)": -135.7, "CCSD(T)": -141.7, "ωB97M-V in C-PCM": -146.4}], "agreement": {"margin": 4.0, "all methods": {"on_each_member's_sign": {"agree": 2, "disagree": 0}, "on_each_pair's_order": {"agree": 1, "disagree": 0}}, "PBE0-D3(BJ) against ωB97M-V": {"on_each_member's_sign": {"agree": 2, "disagree": 0}, "on_each_pair's_order": {"agree": 1, "disagree": 0}, "mean_difference": 18.5, "mean_absolute_difference_as_percent_of_the_mean_size": 15.6, "mean_absolute_difference_in_changes_between_members_as_percent_of_their_mean_size": 2.6}, "r²SCAN-D4 against ωB97M-V": {"on_each_member's_sign": {"agree": 2, "disagree": 0}, "on_each_pair's_order": {"agree": 1, "disagree": 0}, "mean_difference": 2.35, "mean_absolute_difference_as_percent_of_the_mean_size": 2.0, "mean_absolute_difference_in_changes_between_members_as_percent_of_their_mean_size": 7.2}, "LC-ωPBE-D3(BJ) against ωB97M-V": {"on_each_member's_sign": {"agree": 2, "disagree": 0}, "on_each_pair's_order": {"agree": 1, "disagree": 0}, "mean_difference": 10.4, "mean_absolute_difference_as_percent_of_the_mean_size": 8.7, "mean_absolute_difference_in_changes_between_members_as_percent_of_their_mean_size": 0.2}, "CCSD(T) against ωB97M-V": {"on_each_member's_sign": {"agree": 2, "disagree": 0}, "on_each_pair's_order": {"agree": 1, "disagree": 0}, "mean_difference": 4.95, "mean_absolute_difference_as_percent_of_the_mean_size": 4.2, "mean_absolute_difference_in_changes_between_members_as_percent_of_their_mean_size": 2.0}, "ωB97M-V in C-PCM against ωB97M-V": {"on_each_member's_sign": {"agree": 2, "disagree": 0}, "on_each_pair's_order": {"agree": 1, "disagree": 0}, "mean_difference": -0.25, "mean_absolute_difference_as_percent_of_the_mean_size": 0.2, "mean_absolute_difference_in_changes_between_members_as_percent_of_their_mean_size": 0.2}}}]}